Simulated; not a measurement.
{"material": "amorphous SiO₂/largely crystalline HfO₂ with an oxide layer of 75% Li and 25% Ba", "family": "dipole layers between amorphous silica and largely crystalline hafnia", "design": {"dopant": "Li", "codopant": "Ba", "share": 25}, "added_cations_1e14_per_cm2": {"Ba": 1.81, "Li": 5.44}, "method": "Learned potentials made this structure. NEP89 quenched the two films, and PET-MAD relaxed them, and then, with every mass set to 25 u, melted the middle of the stack at 5000 K, held it at 3200 K for 4.5 ps, cooled it to 1400 K in 9 ps and then to 100 K, and relaxed it. r²SCAN at 500 eV (PAW, Γ point, dipole correction) then relaxed it for up to 12 steps, towards 0.12 eV/Å. Atoms tagged 0 stayed where the potentials put them, and those tagged 2 moved as one body. The undoped stacks' and crystalline oxides' values were calculated beforehand in the DFT code, with the same PAW files. A threshold shift is the vacuum step of a blank, which is the same stack with a layer of HfO₂, less this stack's.", "check_against_measurements": "This method missed its check: for six elements, differences between mean shifts were 0.32 V off, where 0.25 was allowed and predicting no change gives 0.44. That supports a large change's direction, and not its size. The other quantities are unchecked. No measured shift was compared for Ba. No measured shift was compared for Li.", "limits": "There is no silicon channel, gate metal or fixed charge, and the layer was put at the interface by hand. The potentials have no explicit long-range electrostatics. PET-MAD's energies favour large dipoles more than r²SCAN's do, so it probably exaggerates differences between layers. The slab's free faces can set its gap. The melt's height is fixed by an assumed volume for each oxide, which the added thickness mostly repeats.", "note": "This is one small glass. Its step scatters from glass to glass by 0.6 to 1.2 V, depending on the layer, so only the mean of many is a prediction. A state's shares are as the DFT code divides it among the atoms, and another division would give other shares.", "zero_of_the_shifts": "The blank only adds HfO₂ to HfO₂, which should shift nothing, yet its vacuum step lies 0.26 ± 0.05 V from that of the stack with no layer, for an unknown cause. So the zero of these shifts is unsure by about that much, and those from the blank were mostly more negative than the measured ones.", "threshold_shift_of_all_cells_V": {"mean": -1.077, "standard_error": 0.077, "cells": 126, "mean_from_the_stack_with_no_layer": -0.805}, "r2SCAN": {"vacuum_step_hafnia_less_silica_eV": -0.697, "slab_gap_eV": 4.567, "highest_filled_state_shares": {"Si": 0.0, "O": 0.95, "Hf": 0.05, "Ba": 0.0, "Li": 0.0}, "lowest_empty_state_shares": {"Si": 0.0, "O": 0.39, "Hf": 0.61, "Ba": 0.0, "Li": 0.0}, "threshold_shift_V": -0.846, "largest_force_left_eV_per_angstrom": 0.088, "dopants": {"Ba": {"effective_coordination_number": 4.31, "oxygen_bond_angstrom": 2.711, "share_of_its_oxygens_on_Si": 1.0, "share_of_its_oxygens_on_Hf": 0.18}, "Li": {"effective_coordination_number": 3.04, "oxygen_bond_angstrom": 1.929, "share_of_its_oxygens_on_Si": 0.63, "share_of_its_oxygens_on_Hf": 0.74}}, "Si_O_Si_bridges": 39, "oxygens_on_one_Si": 18, "O_O_bonds": 0}, "structure_from_the_learned_potentials": {"cell_angstrom": [10.5, 10.5, 28.0], "elements": "Si O Si Si Si O O O O Si O O Si O O O O O Si O O Si O O Si Si O Si O Si O O O O Si O O Si O Si O O O Si Si O Si Si Si O Si O O O Si O O O O O O O O Si O O O O O Si O O Hf O Hf O O O O O O Hf O O O Hf Hf O Hf O O Hf Hf Hf O O Hf O Hf O O Hf Hf Hf O Hf O O O Hf O O Hf Hf Hf O O O O O O Hf O O Hf O O O O O O O O O O Hf O O Hf Hf O O O O Ba O Li Li Ba Li O Li O Li O O Li", "tags": "0000100111000100000111001101100111011011100001101100001110011011110010002212121222122121222221112111211221222211221221211221112222211111121111111111111111111", "positions_angstrom": [[8.664, 9.329, 6.273], [10.185, 8.838, 6.212], [7.684, 6.596, 6.126], [7.259, 2.282, 8.552], [0.462, 6.77, 11.964], [2.057, 10.131, 6.194], [5.978, 1.662, 7.759], [2.374, 3.672, 11.955], [4.25, 9.554, 12.73], [2.847, 2.416, 9.052], [9.453, 3.037, 5.28], [3.985, 9.291, 7.67], [4.941, 5.082, 6.3], [1.716, 9.317, 10.789], [10.035, 4.465, 7.529], [1.264, 8.725, 8.258], [8.048, 9.364, 7.793], [1.68, 3.224, 8.326], [7.469, 8.053, 8.593], [7.994, 8.001, 10.085], [3.321, 7.54, 9.46], [1.751, 6.636, 14.557], [6.226, 5.941, 5.783], [8.746, 0.332, 5.663], [5.282, 4.474, 9.298], [7.618, 1.112, 11.431], [8.416, 2.32, 7.437], [2.907, 2.1, 11.823], [4.14, 3.284, 9.378], [5.539, 1.998, 6.213], [4.389, 0.881, 5.942], [0.096, 5.193, 12.269], [7.645, 2.434, 12.323], [1.795, 6.955, 12.918], [3.386, 0.126, 6.984], [2.136, 1.805, 10.399], [0.43, 4.392, 9.999], [2.026, 5.938, 6.147], [2.403, 1.269, 13.074], [4.87, 10.382, 11.547], [6.794, 3.731, 9.093], [6.88, 1.986, 5.29], [7.811, 8.13, 5.525], [4.512, 8.522, 8.971], [0.859, 4.606, 8.443], [4.389, 1.497, 11.535], [1.954, 1.142, 14.625], [1.22, 8.806, 6.637], [0.766, 3.902, 11.558], [5.481, 5.355, 10.57], [9.922, 4.499, 5.9], [8.8, 5.603, 5.504], [1.813, 5.718, 7.748], [5.887, 7.891, 8.452], [7.669, 6.955, 16.125], [10.432, 2.628, 12.046], [6.479, 0.028, 11.712], [4.932, 5.23, 7.903], [3.539, 5.602, 5.681], [2.645, 5.517, 15.327], [0.352, 0.951, 14.516], [0.9, 5.006, 5.383], [4.722, 9.673, 10.093], [1.823, 8.13, 9.736], [0.901, 6.933, 10.382], [9.668, 7.58, 12.399], [4.967, 3.49, 5.989], [1.839, 7.519, 5.894], [8.823, 6.467, 17.234], [8.409, 1.913, 5.866], [7.998, 6.759, 7.741], [3.024, 1.074, 8.227], [6.228, 5.516, 21.195], [7.34, 3.766, 20.904], [5.034, 0.256, 18.533], [10.062, 0.263, 20.707], [7.797, 1.395, 9.804], [7.671, 2.017, 22.718], [0.67, 5.676, 19.012], [4.862, 2.013, 22.67], [10.06, 3.759, 20.702], [3.564, 0.263, 22.293], [8.015, 0.78, 14.983], [2.092, 0.262, 20.901], [7.342, 0.268, 20.905], [9.477, 4.778, 15.932], [0.977, 2.013, 21.184], [3.412, 6.698, 17.991], [0.978, 9.013, 21.186], [2.42, 9.014, 22.716], [2.419, 2.016, 22.709], [8.816, 3.763, 22.291], [0.978, 5.512, 21.184], [7.5, 2.428, 16.418], [0.613, 2.055, 19.039], [6.12, 2.013, 19.061], [6.229, 9.017, 21.193], [6.285, 7.354, 16.828], [10.092, 7.425, 18.582], [0.948, 7.485, 17.134], [4.812, 0.266, 20.71], [2.179, 9.137, 16.783], [9.27, 1.704, 13.556], [8.816, 0.265, 22.293], [7.673, 5.514, 22.72], [1.908, 2.353, 17.47], [10.114, 2.014, 22.663], [4.863, 5.515, 22.669], [2.091, 7.263, 20.902], [6.226, 2.016, 21.194], [6.119, 0.339, 16.816], [2.819, 10.458, 15.308], [3.565, 7.262, 22.294], [3.562, 3.763, 22.293], [10.16, 0.25, 18.614], [10.059, 7.262, 20.703], [4.862, 9.013, 22.666], [0.795, 9.06, 19.1], [2.419, 5.513, 22.715], [8.669, 1.08, 17.507], [8.778, 3.211, 14.881], [8.818, 7.264, 22.294], [7.672, 9.02, 22.72], [2.274, 8.074, 15.073], [1.931, 5.631, 17.341], [0.629, 3.996, 16.915], [4.811, 7.264, 20.71], [10.114, 5.511, 22.659], [4.811, 3.763, 20.711], [2.091, 3.765, 20.898], [10.114, 9.008, 22.662], [5.71, 3.323, 16.616], [8.95, 9.104, 18.022], [5.828, 5.44, 18.997], [3.61, 1.672, 18.302], [5.147, 7.322, 18.501], [0.21, 6.17, 14.923], [7.34, 7.267, 20.91], [7.836, 9.95, 16.49], [5.006, 3.611, 18.474], [1.101, 0.356, 17.186], [6.088, 9.054, 19.12], [8.177, 8.32, 15.361], [3.141, 4.033, 17.753], [0.016, 0.4, 9.807], [8.961, 0.292, 11.936], [2.568, 8.841, 12.522], [4.343, 9.865, 14.478], [7.795, 5.455, 11.303], [3.697, 3.908, 15.543], [8.47, 3.797, 17.397], [8.529, 8.845, 11.637], [2.375, 2.457, 15.478], [9.364, 7.37, 14.203], [7.854, 5.793, 15.029], [3.861, 9.242, 17.793], [9.898, 3.749, 18.799]]}, "structure_after_r2SCAN": {"cell_angstrom": [10.5, 10.5, 28.0], "elements": "Si O Si Si Si O O O O Si O O Si O O O O O Si O O Si O O Si Si O Si O Si O O O O Si O O Si O Si O O O Si Si O Si Si Si O Si O O O Si O O O O O O O O Si O O O O O Si O O Hf O Hf O O O O O O Hf O O O Hf Hf O Hf O O Hf Hf Hf O O Hf O Hf O O Hf Hf Hf O Hf O O O Hf O O Hf Hf Hf O O O O O O Hf O O Hf O O O O O O O O O O Hf O O Hf Hf O O O O Ba O Li Li Ba Li O Li O Li O O Li", "tags": "0000100111000100000111001101100111011011100001101100001110011011110010002212121222122121222221112111211221222211221221211221112222211111121111111111111111111", "positions_angstrom": [[8.664, 9.329, 6.273], [10.185, 8.838, 6.212], [7.684, 6.596, 6.126], [7.259, 2.282, 8.552], [0.418, 7.047, 11.964], [2.057, 10.131, 6.194], [5.978, 1.662, 7.759], [2.464, 3.857, 11.858], [4.2, 9.683, 12.658], [2.864, 2.427, 9.042], [9.453, 3.037, 5.28], [3.985, 9.291, 7.67], [4.941, 5.082, 6.3], [1.735, 9.522, 10.679], [10.035, 4.465, 7.529], [1.264, 8.725, 8.258], [8.048, 9.364, 7.793], [1.68, 3.224, 8.326], [7.469, 8.053, 8.593], [7.95, 8.028, 10.097], [3.307, 7.596, 9.515], [1.738, 7.328, 14.492], [6.226, 5.941, 5.783], [8.746, 0.332, 5.663], [5.307, 4.481, 9.292], [7.62, 1.284, 11.495], [8.416, 2.32, 7.437], [2.976, 2.274, 11.791], [4.161, 3.288, 9.344], [5.539, 1.998, 6.213], [4.389, 0.881, 5.942], [0.27, 5.458, 12.333], [7.593, 2.673, 12.284], [1.729, 7.508, 12.849], [3.386, 0.126, 6.984], [2.161, 1.879, 10.419], [0.484, 4.556, 10.008], [2.026, 5.938, 6.147], [2.494, 1.568, 13.123], [4.9, 10.482, 11.502], [6.8, 3.743, 9.057], [6.88, 1.986, 5.29], [7.811, 8.13, 5.525], [4.512, 8.522, 8.971], [0.859, 4.606, 8.443], [4.429, 1.602, 11.471], [2.014, 1.684, 14.675], [1.22, 8.806, 6.637], [0.846, 4.147, 11.572], [5.471, 5.356, 10.574], [9.922, 4.499, 5.9], [8.8, 5.603, 5.504], [1.813, 5.718, 7.748], [5.887, 7.891, 8.452], [7.763, 7.752, 16.119], [10.444, 2.926, 12.056], [6.511, 0.146, 11.741], [4.932, 5.23, 7.903], [3.539, 5.602, 5.681], [2.654, 6.209, 15.208], [0.405, 1.492, 14.544], [0.9, 5.006, 5.383], [4.799, 9.71, 10.066], [1.821, 8.248, 9.732], [0.84, 7.13, 10.386], [9.571, 7.786, 12.351], [4.967, 3.49, 5.989], [1.839, 7.519, 5.894], [8.82, 7.167, 17.255], [8.409, 1.913, 5.866], [7.998, 6.759, 7.741], [3.024, 1.074, 8.227], [6.289, 6.449, 21.087], [7.401, 4.699, 20.796], [5.036, 1.219, 18.48], [10.122, 1.196, 20.599], [7.798, 1.45, 9.837], [7.731, 2.95, 22.61], [0.787, 6.553, 18.936], [4.922, 2.946, 22.562], [10.121, 4.692, 20.595], [3.625, 1.196, 22.186], [7.992, 1.357, 15.036], [2.153, 1.195, 20.794], [7.402, 1.201, 20.797], [9.428, 5.421, 15.817], [1.037, 2.946, 21.076], [3.391, 7.798, 17.562], [1.039, 9.946, 21.078], [2.481, 9.947, 22.608], [2.48, 2.949, 22.602], [8.877, 4.696, 22.184], [1.039, 6.445, 21.077], [7.434, 3.068, 16.347], [0.626, 2.927, 18.927], [6.178, 2.958, 18.967], [6.29, 9.95, 21.085], [6.44, 8.44, 16.807], [10.093, 8.236, 18.503], [0.846, 8.289, 16.994], [4.873, 1.199, 20.602], [2.219, 9.821, 16.888], [9.258, 2.115, 13.615], [8.876, 1.198, 22.185], [7.733, 6.447, 22.613], [1.939, 3.199, 17.384], [10.175, 2.947, 22.555], [4.923, 6.448, 22.561], [2.151, 8.196, 20.795], [6.287, 2.949, 21.086], [6.096, 1.288, 16.781], [2.922, 11.076, 15.433], [3.625, 8.195, 22.187], [3.623, 4.696, 22.186], [10.204, 1.092, 18.509], [10.12, 8.195, 20.595], [4.923, 9.946, 22.558], [0.887, 9.894, 18.968], [2.48, 6.446, 22.607], [8.622, 1.772, 17.477], [8.78, 3.833, 14.735], [8.879, 8.196, 22.186], [7.733, 9.952, 22.612], [2.286, 8.77, 14.992], [1.928, 6.466, 17.209], [0.641, 4.808, 16.827], [4.872, 8.197, 20.602], [10.175, 6.444, 22.552], [4.872, 4.696, 20.603], [2.152, 4.698, 20.79], [10.175, 9.942, 22.554], [5.713, 4.16, 16.505], [8.968, 9.886, 18.082], [5.762, 6.418, 18.845], [3.645, 2.653, 18.29], [5.098, 8.315, 18.414], [0.204, 6.872, 14.892], [7.401, 8.2, 20.802], [7.694, 10.569, 16.628], [5.041, 4.529, 18.344], [1.19, 1.174, 17.156], [6.192, 10.0, 18.979], [8.377, 9.088, 15.395], [3.164, 4.954, 17.655], [-0.013, 0.585, 9.857], [8.984, 0.557, 12.048], [2.467, 9.232, 12.354], [3.808, 9.797, 14.39], [7.701, 5.573, 11.533], [3.722, 4.632, 15.388], [8.468, 4.468, 17.273], [8.344, 9.006, 11.612], [2.398, 3.097, 15.389], [9.432, 8.13, 14.16], [7.809, 6.552, 15.044], [3.837, 10.16, 18.007], [9.925, 4.573, 18.692]]}, "run_times": ["melt and quench of 2 cells with the learned potential PET-MAD, 64 runs (157 atoms): 1,957 to 4,808 s each on 4 vCPUs (AMD EPYC, Intel Xeon).", "r²SCAN relaxation, 126 runs (157 atoms): 85 to 944 s each on 16 vCPUs (AMD EPYC, Intel Xeon).", "HSE06 single point, 4 runs (157 atoms): 383 to 562 s each on 16 vCPUs (AMD EPYC)."]}